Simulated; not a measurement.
{"formula": "Ag2CdSiTe4", "space_group": "I-42m", "property": "point defect", "of": {"defect": "Sm on Cd's site"}, "method": {"name": "HSE06 supercell at one k-point, with the atoms held where r²SCAN+rVV10 left them after a search in PBEsol, and corrected for its size, with the 4f electrons of Sm held in the core, as many as Sm³⁺ has", "program": "VASP 6.6.1, with our DFT code for the band gap and the permittivities, and pydefect 0.10.1 for the correction", "known_error": "This sort of defect wasn't checked systematically, but donors' levels deeper than 0.1 eV were 0.3 eV from measured ones on average, and anion vacancies' 0.5 eV; any level at which the 4f shell of Sm gains or loses an electron is missing, and so is any charge that needs one."}, "notes": ["Charges from +1 to −1 were calculated, in a supercell of 48 atoms whose images lie 11.7 Å apart. There, at one mean-value k-point, away from Γ, VASP relaxed eleven defect structures with PBEsol, and then, with r²SCAN+rVV10, the best at each charge that the defect held. A relaxation stops, often at its first step in the second functional, once it is predicted to gain under 4 meV more in the first or 8 meV in the second, and that gain is counted. One that runs out of steps may have up to 50 meV left. The size correction (after Kumagai and Oba) uses a static permittivity of 11.0 to 12.1 by axis.", "The 4f electrons of Sm are held in the core, so any band edge, level or trapping that they would bring is left out.", "A shallow level's depth isn't the hybrid's own, since the model takes its mass and permittivity from the study in r²SCAN.", "The remaining notes are on the crystal's structure and ground state.", "r²SCAN+rVV10 puts Cu's and Ag's filled d levels too high, so such a compound's gap is typically 0.6 to 1.1 eV too narrow, and can close.", "With spin–orbit coupling a gap in r²SCAN+rVV10 is usually too narrow, so it needn't be nearer the real one than the gap without."], "caution": "Some of these results are doubtful; see the notes after them.", "structure": {"cell": {"a": 6.269, "c": 12.613}, "sites": [["Ag", "4d", 0, 0.5, 0.25], ["Cd", "2a", 0, 0, 0], ["Si", "2b", 0, 0, 0.5], ["Te", "8i", 0.2276, 0.2276, 0.3785]], "relaxed_in": "r²SCAN+rVV10", "starting_structure": "a calculated one, made by putting other elements into a structure from the Materials Project or the Crystallography Open Database and relaxing it with the learned potential PET-OMat"}, "values": {"host_band_gap_eV": 1.11, "stable_charges": [1, 0], "transition_levels": [{"charges": "+1/0", "above_valence_band_eV": 1.1, "below_conduction_band_eV": 0.01, "kind": "shallow donor"}]}, "ground_state": {"method": "r²SCAN+rVV10", "program": "our DFT code", "energy_above_hull_meV_per_atom": 13, "magnetic_order": "none"}, "notes_on_the_results": {"notes": ["VASP then ran HSE06 on three of the defect's structures and on the perfect cell, with the atoms held. Those are the states that were stable in r²SCAN or might become so, and the hybrid hasn't tested any other charge. The valence-band top is the perfect cell's highest level, moved by r²SCAN's step from its k-point to the true top, and the gap of 1.1 eV is HSE06's by our DFT code. These values leave out spin–orbit coupling, which narrows the ground state's gap by 0.19 eV.", "As the Fermi level rises through the gap, the defect's charge goes from +1 to 0. (+1/0) is shallow: no deeper state of its electron was found, and a hydrogen-like model with a calculated band mass of 0.12 free-electron masses binds it by roughly 0.012 eV. No negative state was found to be stable in the gap (though the crossing (+1/−1) lies only 0.25 eV inside the conduction band).", "Counting from the valence-band top, the study from r²SCAN+rVV10's energies, in the same gap, has (+1/0) shallow, about 0.012 eV from the conduction-band bottom by a hydrogen-like model.", "At a charge of +1, it has 6 Te at 3.03 to 3.49 Å, 2 Ag at 3.16 Å and 1 Si at 3.33 Å, where Cd had 4 Te at 2.86 Å (of which 1 Te is now 4.52 Å away), and lies 2.1 Å off the site.", "At a charge of +1 it has moved so far that it is really an interstitial beside a vacancy. Only the nearest neighbours are listed, so longer bonds may be left out."]}, "run_times": {"this_property": ["Our DFT code, r²SCAN single point, 2 runs (8 atoms): 8 s (36 k-points) and 8 s (147 k-points) on 4 vCPUs (AMD EPYC).", "Our DFT code, r²SCAN single point with band energies, 5 runs (8 atoms): from 7 s (5×5×5 k-mesh, bands at 11 k-points) to 16 s (5×5×5 k-mesh, bands at 61 k-points) on 4 vCPUs, summing to 55 s.", "Our DFT code, HSE06 single point with band energies (8 atoms, 75 k-points, bands at 2 k-points): 79 s on 16 vCPUs (AMD EPYC).", "Our DFT code, HSE06 single point (8 atoms, 75 k-points): 25 s on 16 vCPUs (Intel Xeon 6975P-C).", "Our DFT code, r²SCAN DFPT Γ-point phonons, permittivity and Born charges with their ground state (8 atoms, 147 k-points, further k-points of its own for the field's response): 4.5 min on 4 vCPUs (Intel Xeon 6975P-C).", "pydefect, finite-size charge corrections, 13 runs: 2 to 3 s each on 4 vCPUs, summing to 36 s.", "Its runs, timed or not, include those on the perfect crystal, and the semilocal search for the defect's structures."]}}